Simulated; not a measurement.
{"formula": "Sr3Ni7N4", "space_group": "Immm", "property": "orbital make-up of the electronic states", "method": {"name": "r²SCAN, with Löwdin's projections of the states", "program": "our DFT code", "known_error": "In our tests on 61 crystals, our DFT code and VASP agreed within 0.05 eV on a centre and 1 point on a share nine times in ten, but another choice of orbitals often changes a share by 10 to 60% of itself, and typically moves a centre by 0.1 eV, or by 0.3 for an early metal's d and 0.7 for a metal's p."}, "notes": ["Our DFT code projects the states on free atoms' orbitals, made orthogonal by Löwdin's method, and our own script averages over energy, so counts and shares are approximate.", "A shell's centre is the mean energy of the middle 80% of its filled states, over all its element's atoms, and its marks are the means around their 10% and 90% points. Its count includes its share of the bonds, so a formally empty shell has one too.", "What a shell has below the lowest energy that is counted, as in the 2s bands of N, O and F, is left out, so its count can be short.", "Energies are from the Fermi level, and states are counted down to −12 eV. A shell may have gaps between its marks, so its centre is a mean and needn't be a level. Weight in a distant band can pull a mark far out, and the centre too.", "Densities of states are of both spins, and are converged to about 5%, except beside narrow peaks and in dips. Those at the Fermi level are averaged over about 0.1 eV, so beside a steep edge they take in its tail.", "The rest of the states lies in shells that aren't named, such as most elements' outer s, or in no orbital, as between the atoms. Most metals' empty p shells aren't projected on, so their neighbours' counts and shares take in part of that weight.", "The empty d shell of Sr is projected on for the shares, and not for the counts.", "The d shell of Sr is wide enough to take in part of the neighbours' states, so its weight at the Fermi level can be too high.", "The remaining notes are on the crystal's structure and ground state.", "r²SCAN can give a metal moments that are too large, or that the real one lacks, and can choose the wrong order."], "caution": "The crystal's structure or ground state is in some doubt; see the notes after the results.", "structure": {"cell": {"a": 3.773, "b": 7.08, "c": 16.503}, "sites": [["Sr", "2a", 0, 0, 0], ["Sr", "4i", 0, 0, 0.2253], ["Ni", "2c", 0.5, 0.5, 0], ["Ni", "4j", 0.5, 0, 0.3937], ["Ni", "8l", 0, 0.2543, 0.3837], ["N", "4i", 0, 0, 0.3873], ["N", "4j", 0.5, 0, 0.1173]], "relaxed_in": "r²SCAN", "starting_structure": "a calculated one, made by putting other elements into a structure from the Materials Project or the Crystallography Open Database and relaxing it with the learned potential PET-OMat"}, "values": {"filled_shells": {"Ni 3d": {"electrons_per_atom": 8.7, "centre_eV": -1.91, "lower_mark_eV": -4.2, "upper_mark_eV": -0.7}, "N 2p": {"electrons_per_atom": 4.5, "centre_eV": -5.05, "lower_mark_eV": -7.3, "upper_mark_eV": -1.5}}, "states_at_the_fermi_level_per_eV_per_atom": 0.35, "mean_states_per_eV_per_atom_in_ranges_from_the_fermi_level": {"−1.5 to 0 eV": 1.21, "−0.3 to 0 eV": 0.48, "0 to 0.3 eV": 0.29, "0 to 1.5 eV": 0.38}, "shares_at_the_fermi_level_percent": {"Ni 3d": 66, "N 2p": 18, "Sr 4d": 8, "the rest": 8}, "states_at_the_fermi_level_per_eV_per_atom_of_its_element": {"Sr 4d": 0.13, "Ni 3d": 0.47, "N 2p": 0.22}}, "ground_state": {"method": "r²SCAN", "program": "our DFT code", "energy_above_hull_meV_per_atom": 34, "magnetic_order": "antiferromagnetic"}, "notes_on_the_results": {"notes": ["Within 1.5 eV of the Fermi level the density of states, per eV and atom and averaged over about 0.1 eV, is highest (1.88) at −1.10 eV. It stays above half of that from −2.93 to −0.33 eV, which reaches beyond those 1.5 eV. Within 1.5 eV of the Fermi level it is lowest (0.20) at +1.10 eV.", "The remaining notes are on the crystal's structure and ground state.", "In its magnetic order, a distortion shifts atoms by up to 0.04 Å, which is averaged out in the structure that is given.", "Without a U, r²SCAN may turn an insulating nitride with moments into a metal: in our tests HSE06 opened a gap of over 0.3 eV in 12 of 40 such metals."]}, "run_times": {"this_property": ["Our DFT code, r²SCAN single point with density of states, 2 runs (28 atoms, 10×10×10 k-mesh, 18×18×18 k-mesh for the density of states, spin-polarised): 7.8 to 9.5 min each on 32 vCPUs (AMD EPYC).", "Of these, the runs added for the analysis of the shells (methods run: r²SCAN) used 4.1 vCPU-hours.", "Of these, the runs added for the analysis of the Fermi level (methods run: r²SCAN) used 5.1 vCPU-hours.", "A calculation may also rest on runs that weren't added for it."]}}